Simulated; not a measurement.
{"formula": "Rb3TiF8", "space_group": "Cmcm", "property": "electric field gradients and quadrupole couplings", "method": {"name": "r²SCAN", "program": "dft", "known_error": "In our tests on 74 crystals, none a known magnet or with a U, 83 quadrupole couplings lay typically 10% from the measured ones, but small ones can be far off, and in four salts with nearly degenerate d orbitals Fe's Mössbauer splittings were mostly 1.6 to 3 times too large."}, "notes": ["The gradients are for atoms at rest. Vzz is the tensor's principal value of largest size. A coupling is the size of eQVzz/h, for the isotope's tabulated quadrupole moment Q (Stone, IAEA, INDC(NDS)-0833, 2021). A site's number counts its element's sites in the structure's order.", "The gradients are those of the magnetic state, whose order, uneven filling of the orbitals or slight distortion can give a site a gradient or an asymmetry that the structure's symmetry forbids. Where it makes a site's atoms differ, the largest is given. An NQR line leaves out the hyperfine field of that order, which would split it.", "The remaining notes are on the crystal's structure and ground state.", "Where the moments lie on non-metals, the gap in r²SCAN can be far narrower than a hybrid functional's.", "r²SCAN can choose the wrong magnetic order, or give one to a crystal that really has none."], "caution": "The crystal's structure or ground state is in some doubt; see the notes after the results.", "structure": {"cell": {"a": 8.239, "b": 16.106, "c": 6.836}, "sites": [["Rb", "4c", 0, 0.1931, 0.25], ["Rb", "8g", 0.2507, 0.4223, 0.25], ["Ti", "4c", 0, 0.6677, 0.25], ["F", "8f", 0, 0.0595, 0.4841], ["F", "8f", 0, 0.3377, 0.0253], ["F", "8g", 0.1583, 0.7512, 0.25], ["F", "8g", 0.1641, 0.5873, 0.25]], "relaxed_in": "r²SCAN", "starting_structure": "a guess, made by putting other elements into another crystal's structure, and relaxing or resizing it with learned potentials"}, "values": {"sites": {"Rb1": {"Vzz_1e21_V_per_m2": -6.44, "asymmetry": 0.37, "isotope": "87Rb", "quadrupole_coupling_size_MHz": 20.8, "highest_NQR_line_MHz": 10.6}, "Rb2": {"Vzz_1e21_V_per_m2": -3.23, "asymmetry": 0.3, "isotope": "87Rb", "quadrupole_coupling_size_MHz": 10.4, "highest_NQR_line_MHz": 5.28}, "Ti": {"Vzz_1e21_V_per_m2": 0.9, "asymmetry": 0.25, "Vzz_axis": "along c (towards a neighbouring F)", "isotope": "49Ti", "quadrupole_coupling_size_MHz": 5.39, "highest_NQR_line_MHz": 1.15}, "F1": {"Vzz_1e21_V_per_m2": 25.8, "asymmetry": 0.02}, "F2": {"Vzz_1e21_V_per_m2": 4.61, "asymmetry": 0.06}, "F3": {"Vzz_1e21_V_per_m2": 4.29, "asymmetry": 0.24}, "F4": {"Vzz_1e21_V_per_m2": 4.1, "asymmetry": 0.13}}}, "ground_state": {"method": "r²SCAN", "program": "dft", "energy_above_hull_meV_per_atom": 33, "magnetic_order": "ferromagnetic", "kind_of_order_is_decided_in_this_method": false}, "notes_on_the_results": {"notes": ["The remaining notes are on the crystal's structure and ground state.", "The magnetic order is undecided, since the lowest states are too close to rank with confidence.", "The gap depends on the order: in r²SCAN and on the same k-points, another state, with opposed spins and no net moment, has a gap that is 0.11 eV wider."]}, "run_times": {"this_property": ["r²SCAN single point with electric field gradients (24 atoms, 90 k-points, spin-polarised): 42 s on 16 vCPUs (Intel Xeon)."]}}